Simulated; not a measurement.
{"formula": "LaMo(PO4)2", "space_group": "P-3m1", "property": "effective masses", "method": {"name": "r²SCAN+U without spin–orbit coupling or phonons, as the bare bands' conductivity masses, averaged over each edge's carriers at 300 K", "program": "The DFT code and BoltzTraP2 26.3.1"}, "notes": ["A carrier's mass is the harmonic mean over directions.", "The distance to the next band is the least at one k-point, among the states within 0.1 eV of the edge.", "The masses are averaged over magnetic domains.", "The moments are held in their order, which a real crystal may have lost at 300 K. Another order, even of nearly the same energy, can halve or double a heavy mass.", "Values are capped at 50 mₑ. A heavier mass is only rough, and the interpolation's noise can make it far too light.", "These masses can depend strongly on the U, and with the same U two codes differed by a quarter in one of our tests. Real carriers in such a crystal may hop as small polarons, which are left out.", "The remaining notes are on the crystal's structure and ground state.", "A non-collinear magnetic order, of which none was calculated, may be lower.", "The gap in r²SCAN+U may be too narrow, but a U on Mo or W can also open a gap in a crystal that is really a metal.", "r²SCAN+U can choose the wrong magnetic order, or give one to a crystal that really has none."], "caution": "Some of these results are doubtful; see the notes after them.", "values": {"electron_mass_mₑ": 24, "electron_masses_by_direction_mₑ": {"in the ab plane": 20, "along c": 44}, "electron_density_of_states_mass_mₑ": 15, "effective_density_of_conduction_states_at_300_K_per_cm3": 1.5e+21, "distance_to_the_next_conduction_band_of_its_spin_eV": 0.0, "hole_mass_mₑ": 4.1, "hole_masses_by_direction_mₑ": {"in the ab plane": 2.8, "along c": "over 50"}, "hole_density_of_states_mass_mₑ": 9.8, "effective_density_of_valence_states_at_300_K_per_cm3": 7.7e+20, "distance_to_the_next_valence_band_of_its_spin_eV": 0.15}, "structure": {"cell": {"a": 5.149, "c": 7.054}, "sites": [["La", "1a", 0, 0, 0], ["Mo", "1b", 0, 0, 0.5], ["P", "2d", "1/3", "2/3", 0.2252], ["O", "2d", "1/3", "2/3", 0.0093], ["O", "6i", 0.1702, 0.8298, 0.2941]], "relaxed_in": "r²SCAN+U (U = 2.7 eV on Mo)", "starting_structure": "a calculated one from the Alexandria database"}, "ground_state": {"method": "r²SCAN+U", "program": "dft", "energy_above_hull_meV_per_atom": 49, "magnetic_order": "antiferromagnetic"}, "notes_on_the_results": {"notes": ["Holes: 2.75 mₑ in the ab plane and 450 along c, with a harmonic mean of 4.11. Their density-of-states mass, with all bands and valleys, is 9.83 mₑ. At the edge's own wavevector, the next band of its spin lies 0.23 eV lower. Among the states within 0.1 eV of the edge, that vertical distance falls to about 0.15 eV.", "The magnetic cell is twice as large as the crystal's primitive cell. That folds the bands, so the next band can be the same one, brought from another wavevector."], "on_the_method": {"known_error": "We have no test on magnets or on bands as narrow as its electrons' and holes', whose masses depend strongly on the functional and the U, and whose real carriers often hop as small polarons."}}, "run_times": {"this_property": ["r²SCAN+U single point with band energies, 5 runs (24 atoms, 144 k-points, spin-polarised): from 12 s (bands at 1 k-point) to 2.0 min (bands at 320 k-points) on 16 vCPUs (AMD EPYC), summing to 5.2 min.", "BoltzTraP2, band interpolation and Boltzmann transport (24 atoms, 34 bands, 310 irreducible k-points): 13 s on 4 vCPUs (AMD EPYC).", "Together these used 84 vCPU-minutes."]}}